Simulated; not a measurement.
{"formula": "CuAlTe2", "space_group": "Pm", "property": "orbital make-up of the electronic states", "method": {"name": "r²SCAN+rVV10, with Löwdin's projections of the states", "program": "our DFT code", "known_error": "In our tests on 61 crystals, our DFT code and VASP agreed within 0.05 eV on a centre and 1 point on a share nine times in ten, but another choice of orbitals often changes a share by 10 to 60% of itself, and typically moves a centre by 0.1 eV, or by 0.3 for an early metal's d and 0.7 for a metal's p."}, "notes": ["Our DFT code projects the states on free atoms' orbitals, made orthogonal by Löwdin's method, and our own script averages over energy, so counts and shares are approximate.", "A shell's centre is the mean energy of the middle 80% of its filled states, over all its element's atoms, and its marks are the means around their 10% and 90% points. Its count includes its share of the bonds, so a formally empty shell has one too.", "Energies are from the valence-band top, and states are counted down to −12 eV, or −17 for Al 3p, Te 5s and Te 5p. A shell may have gaps between its marks, so its centre is a mean and needn't be a level. Weight in a distant band can pull a mark far out, and the centre too.", "The shares of the highest filled and the lowest empty state are means over any states that are degenerate with them. Those within 0.3 eV can differ, since a flatter band nearby can outweigh that state.", "These states are calculated without spin–orbit coupling, which would split Te 5p.", "The remaining notes are on the crystal's structure and ground state.", "r²SCAN+rVV10 puts Cu's and Ag's filled d levels too high, so such a compound's gap is typically 0.6 to 1.1 eV too narrow, and can close.", "With spin–orbit coupling a gap in r²SCAN+rVV10 is usually too narrow, so it needn't be nearer the real one than the gap without."], "caution": "Some of these results are doubtful; see the notes after them.", "values": {"filled_shells": {"Cu 3d": {"electrons_per_atom": 9.8, "centre_eV": -2.77, "lower_mark_eV": -3.8, "upper_mark_eV": -1.6}, "Al 3p": {"electrons_per_atom": 2.0, "centre_eV": null, "lower_mark_eV": null, "upper_mark_eV": -2.1}, "Te 5s": {"electrons_per_atom": 1.7, "centre_eV": -11.45, "lower_mark_eV": -12.6, "upper_mark_eV": -5.6}, "Te 5p": {"electrons_per_atom": 4.4, "centre_eV": -3.23, "lower_mark_eV": -5.8, "upper_mark_eV": -0.9}}, "shares_within_0.3_eV_of_the_valence_band_top_percent": {"Te 5p": 73, "Cu 3d": 22, "Al 3p": 1, "the rest": 4}, "shares_within_0.3_eV_of_the_conduction_band_bottom_percent": {"Te 5p": 25, "Al 3p": 11, "Cu 3d": 4, "Te 5s": 2, "the rest": 57}, "shares_of_the_highest_filled_state_percent": {"Te 5p": 76, "Cu 3d": 21, "the rest": 2}, "shares_of_the_lowest_empty_state_percent": {"Te 5p": 37, "Cu 3d": 5, "Al 3p": 4, "Te 5s": 1, "the rest": 53}}, "structure": {"cell": {"a": 4.091, "b": 4.085, "c": 6.309, "beta": 90.81}, "sites": [["Cu", "1a", 0, 0, 0], ["Al", "1b", 0.4561, 0.5, 0.9987], ["Te", "1a", 0.4845, 0, 0.7301], ["Te", "1b", 0.9565, 0.5, 0.2677]], "relaxed_in": "r²SCAN+rVV10", "starting_structure": "a calculated one from the Alexandria database"}, "ground_state": {"method": "r²SCAN+rVV10", "program": "our DFT code", "energy_above_hull_meV_per_atom": 55, "magnetic_order": "none"}, "notes_on_the_results": {"notes": ["Part of Al 3p lies far down, among the s bands, which pull its lower mark down to −12.0 eV, and can pull its centre too, which comes out at −5.70 eV, so neither is given as a value.", "The rest of the states lies in shells that aren't named, such as most elements' outer s, or in no orbital, as between the atoms. At the conduction-band bottom it is so large that the named shells are a poor description. Most metals' empty p shells aren't projected on, so their neighbours' counts and shares take in part of that weight.", "The remaining notes are on the crystal's structure and ground state.", "The crystal lies 55 meV per atom above another structure of this formula, a measured one (COD 1542203) in space group I-42d."]}, "run_times": {"this_property": ["Our DFT code, r²SCAN+rVV10 single point with density of states (4 atoms, 144 k-points, 1,764-point k-mesh for the density of states): 15 s on 16 vCPUs (AMD EPYC)."]}}